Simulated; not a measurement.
{"formula": "Ba3P4", "space_group": "Fdd2", "property": "core-level binding energy in X-ray photoemission", "of": {"line": "Ba 3d5/2"}, "method": {"name": "HSE06 without the valence electrons' spin–orbit coupling, with a core electron taken out of one atom in a supercell of 42 atoms, and the valence electrons relaxed (ΔSCF)", "program": "dft", "known_error": "In our tests without moments, this calculation in HSE06 put 15 measured lines of elements past Ti too low by 0.4 to 2.8 eV, and in our runs it put the 3d lines of Ba and Cs about 5 eV below estimates that add r²SCAN's shift to the metal's measured line, so only differences between one element's crystals should be set against measurements."}, "notes": ["The hole leaves the supercell charged. The DFT code adds 0.23 eV for its periodic images, with the electrons' permittivity of 7.4 to 9.6 that it gives in r²SCAN.", "Counted from the valence band's top, an energy tells as much of that top as of the atom's charge, and a spectrum that is counted from the Fermi level would lie higher.", "The sites of Ba are numbered as the structure lists them, and a value without a site is the mean over its atoms.", "The energies are the calculation's own, with no measured line to set their scale. In the supercell, the DFT code's search for a lower state of the electrons was off. Satellites, vibrations and surfaces are left out."], "caution": "The crystal's structure or ground state is in some doubt; see the notes after the results.", "values": {"binding_energy_from_the_valence_band_top_eV": 775.45, "binding_energy_from_the_valence_band_top_by_site_eV": {"Ba1": 775.53, "Ba2": 775.42}, "counted_from": "the valence band's top"}, "structure": {"cell": {"a": 14.838, "b": 18.179, "c": 6.19}, "sites": [["Ba", "8a", 0, 0, 0], ["Ba", "16b", 0.0055, 0.1692, 0.4922], ["P", "16b", 0.0778, 0.4968, 0.0068], ["P", "16b", 0.097, 0.1729, 0.98]], "relaxed_in": "r²SCAN+rVV10", "starting_structure": "a measured one from the Crystallography Open Database"}, "ground_state": {"method": "r²SCAN+rVV10", "program": "dft", "energy_above_hull_meV_per_atom": 0, "magnetic_order": "none"}, "notes_on_the_results": {"notes": ["The same calculation in plain r²SCAN gives a mean of 778.56 eV. Part of that difference is the core's own, and alike in all of the element's crystals.", "The remaining notes are on the crystal's structure and ground state.", "At its size, the gap in r²SCAN+rVV10 is typically 20 to 40% too narrow, by our tests, and can be under half the real one."]}, "run_times": {"this_property": ["HSE06 single point (14 atoms, 24 k-points): 19 s on 16 vCPUs (AMD EPYC).", "r²SCAN DFPT permittivity and Born charges with their ground state (14 atoms, 81 k-points, further k-points of its own for the field's response): 29 s on 16 vCPUs (AMD EPYC).", "pydefect, image-charge correction: 1 s on 4 vCPUs (Intel Xeon).", "HSE06 ΔSCF core-level binding energy from a ground state and a spin-polarised core-hole run, 2 runs (42 atoms, 2×2×2 k-mesh): 11 to 26 min each on 32 vCPUs.", "r²SCAN+rVV10 single point (14 atoms, 24 k-points): 13 s on 4 vCPUs (AMD EPYC).", "r²SCAN single point (14 atoms, 24 k-points): 10 s on 4 vCPUs (AMD EPYC).", "r²SCAN ΔSCF core-level binding energy from a ground state and a spin-polarised core-hole run, 2 runs (42 atoms, 2×2×2 k-mesh): 48 to 93 s each on 16 vCPUs (AMD EPYC).", "Together these used 21 vCPU-hours."]}}